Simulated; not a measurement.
{"series": "Guests put into the same voids of amorphous Ta₅₀C₂₅N₂₅, in which only the guest changes", "guest": "B", "host": "amorphous Ta₅₀C₂₅N₂₅", "what": "One extra B atom, put in turn into each cell's roomiest void and the roomiest that lies 4.5 Å or more from that, and the lowest way that was found out of the place in which it comes to rest. That can be the site of a host atom, which it has pushed away. These are single hops, often uphill or with neighbours moving too, and not a path across the film.", "method": "Plane-wave PAW DFT in our DFT code, in neutral cells at the host's own lattice, with a Gaussian smearing of 0.1 eV and no vibrational terms. r²SCAN relaxed the atoms to about 0.025 eV/Å, and ran climbing-image elastic bands to 0.06, at the one k-point (¼, ¼, ¼) and without the program's default test that a top has only one unstable direction. Its energies are single points with a search for lower electronic states, on a shifted 2×2×2 mesh, with a smooth cutoff centred on 510 eV, and are extrapolated to no smearing. PBEsol and RPBE have the same structures, scaled to the host's volume in that functional, with no relaxation or search of their own, so a very low barrier can come out negative. They start from r²SCAN's state, or for a foreign guest from V to Ni afresh, with a moment on it.", "search": "The learned potential PET-MAD-S 1.6 let the guest fall, up to six times, to any lower state that it found within 2 Å or behind a barrier under 0.3 eV. It then pulled it in up to 16 directions until it rested in a well 2 Å or more away, and relaxed up to six of those paths. r²SCAN ran up to four of the lowest. From r²SCAN's start, another learned potential then made bands to up to 32 points around the guest, and r²SCAN ran up to three of the lowest. Where r²SCAN met a lower start, both searches proposed again from there, for up to six rounds in all. r²SCAN's lowest band from the last start that moves the guest 1.8 Å or more is given, with any that ends in a well preferred.", "definitions": "The solution energy is the cell's with the guest, less the host's and that of an atom of the guest's element. Where the host relaxed to a lower state once the guest was taken out, that state is the reference (host_settled_by_eV). The barrier is the path's top over its start, and the top over the element is the sum of those two. Any settling of the glass along the path counts in its top and end. An element's reference is its crystal, relaxed in each functional: α-rhombohedral B. A rate is (kT/h) exp(−barrier/kT), with that prefactor assumed, for a guest that is already at the start. It ignores the hop back, and so is no rate of diffusion. Neighbours lie within 0.45 Å of the sum of the two covalent radii. Charges and volumes are Bader's, and are null where the program warned of unstable basins at or beside the guest, and for Be, whose charges proved erratic. Moments are Hirshfeld's, and in a host that is otherwise no magnet a small one on the cell alone may be an artefact. atoms_near lists those within 3.6 Å of the guest, by their x, y and z from it in Å. band is at the one k-point, and gives each image's distance of the guest from its start in Å, and its energy in eV. Of the other bands, an unfinished one was usually stopped as too high, so its top is no saddle, and one to no well ends under 0.05 eV below its top. band's_warnings are the program's own codes. estimated_change_at_a_relaxed_volume_eV comes from the pressures and the bulk modulus, and isn't included in any value.", "lab_check": "This missed its check. It rests on three loose measurements of Cu's activation energy, with a mark of 25% on average. The last probably includes the energy of solution, and our mean top over the element is 58% under it. We found no value that we could use for amorphous Ta–N, Ta–Si–N, Ti–Si–N, W–N or a carbide. In 32 scored cases in metallic glasses the same barrier was on average 53% off, and too low in all. So these single hops' barriers and rates shouldn't be taken for those of long-range diffusion. No solution energy was checked.", "known_errors": "Sites differ, so in nitrides and carbides a case's mean solution energy has a standard error of about 0.24 eV (34% of its typical size), and its mean barrier one of 0.23 eV (18%). In other hosts those are 0.16 eV (26%) and 0.18 eV (16%). A missed path leaves a barrier too high, and a missed site leaves a solution energy too high and usually its barrier too low. A settling of the glass that no run exposed counts as binding, and leaves a solution energy too low. The later rounds of the search lowered the first round's top by over 0.1 eV in 161 of 791 voids. In 5% of hops the motion across the top is chiefly the host's, so the barrier of the guest's own step may differ. In 15 cases, a search twice as hard from another seed moved 90 solution energies by a mean of 0.24 eV (31% of their mean size): 22 down and 14 up by over 0.1 eV, and at worst by 2.0. It moved 88 barriers by a mean of 0.29 eV (22% of their mean size): 22 down and 24 up by over 0.1 eV, and at worst by 2.5. It moved those 15 cases' mean barriers by a mean of 0.16 eV (12% of their mean size). Going from the one k-point to the mesh moved 1309 barriers of voids and vacancies by a mean of 0.05 eV (5% of their mean size), and a 3×3×3 mesh then moved 16 voids' barriers by a mean of 0.02 eV (1% of their mean size). VASP's r²SCAN, on the same structures, differed from 23 barriers by a mean of 0.005 eV (0.5% of their mean size). The test of a top's order left 13 voids' barriers unchanged, 12 of them in metallic glasses. Three more, in trial cells of nitrides, gave no comparison, as the repeat found a lower start. No larger cell was tried.", "the_host": {"cells": "3 periodic cells with no surface, chosen from four or five for a low energy and no strong Bragg peak, though so small a cell can be partly ordered or demixed. Learned potentials quenched them from the melt (NEP89, under 1 GPa, at about 800 K/ps; PET-MAD-S 1.6 at about 400 K/ps), with springs to keep hot anions from pairing. The learned PET-MAD-S 1.6 annealed each briefly and kept whichever of 370 or more local disturbances, swaps of unlike atoms among them, lowered it, and r²SCAN relaxed it to about zero stress. Such a glass can still settle further, and a deposited film can be more porous, less pure or crystalline.", "atoms_in_a_cell": {"C": 28, "N": 28, "Ta": 56}, "in_r²SCAN_without_spin": {"density_g_cm3": 13.26, "one_cell's_rough_bulk_modulus_GPa": 240, "states_at_the_Fermi_level_per_eV_and_atom": 0.29, "mean_Bader_charges_e": {"C": -1.75, "N": -1.7, "Ta": 1.73}}}, "over_the_voids": {"solution_energy_eV": {"count": 6, "mean": {"r²SCAN": 0.04, "PBEsol": -0.27, "RPBE": 0.07}, "r²SCAN's_range": [-0.33, 0.31], "r²SCAN's_standard_error": 0.11, "methods'_agreement_beyond_0.05_eV": {"on_each_member's_sign": {"agree": 4, "disagree": 2}, "on_each_pair's_order": {"agree": 10, "disagree": 1, "too_close_to_tell": 4}}}, "barrier_eV": {"count": 6, "mean": {"r²SCAN": 1.08, "PBEsol": 1.06, "RPBE": 0.95}, "r²SCAN's_range": [0.77, 1.61], "r²SCAN's_standard_error": 0.13, "methods'_agreement_beyond_0.05_eV": {"on_each_member's_sign": {"agree": 6, "disagree": 0}, "on_each_pair's_order": {"agree": 12, "disagree": 1, "too_close_to_tell": 2}}}, "top_over_the_element_eV": {"count": 6, "mean": {"r²SCAN": 1.11, "PBEsol": 0.79, "RPBE": 1.02}, "r²SCAN's_range": [0.54, 1.75], "r²SCAN's_standard_error": 0.18, "methods'_agreement_beyond_0.05_eV": {"on_each_member's_sign": {"agree": 6, "disagree": 0}, "on_each_pair's_order": {"agree": 13, "disagree": 1, "too_close_to_tell": 1}}}}, "voids": [{"cell": 1, "solution_energy_eV": {"r²SCAN": 0.24, "PBEsol": -0.26, "RPBE": 0.24}, "barrier_eV": {"r²SCAN": 1.03, "PBEsol": 1.18, "RPBE": 0.98}, "top_over_the_element_eV": {"r²SCAN": 1.28, "PBEsol": 0.91, "RPBE": 1.23}, "end_over_start_eV": {"r²SCAN": 0.75, "PBEsol": 0.6, "RPBE": 0.73}, "log10_of_the_hop's_rate_per_s": {"100 °C": {"r²SCAN": -1.1, "PBEsol": -3.0, "RPBE": -0.4, "spread": 2.6}, "400 °C": {"r²SCAN": 5.4, "PBEsol": 4.3, "RPBE": 5.8, "spread": 1.5}}, "in_r²SCAN": {"start's_distance_from_the_void_Å": 4.3, "at_the_start": {"neighbours": {"C": {"count": 1, "shortest_Å": 1.56, "mean_Å": 1.56}, "Ta": {"count": 6, "shortest_Å": 2.26, "mean_Å": 2.42}}, "charge_e": -0.47, "volume_Å³": 9.1, "moment_μB": 0.0}, "host_atoms_displaced_over_1_Å_at_the_start": {"N": 1}, "rise_in_the_cell's_pressure_on_insertion_GPa": -0.99, "estimated_change_at_a_relaxed_volume_eV": {"solution_energy": -0.01, "barrier": 0.01}, "at_the_top": {"neighbours": {"C": {"count": 1, "shortest_Å": 1.47, "mean_Å": 1.47}, "Ta": {"count": 5, "shortest_Å": 2.17, "mean_Å": 2.47}}, "charge_e": 0.06, "volume_Å³": 7.8, "moment_μB": 0.0, "atoms_near": "C 0.22 1.45 -0.01; C -1.92 -0.47 -0.71; Ta -0.58 -1.99 0.66; Ta -0.91 0.75 1.87; Ta -0.40 -0.62 -2.13; C 1.13 2.32 -0.74; C 0.45 -2.41 -1.18; Ta 2.22 1.27 1.00; N 0.21 -0.82 2.79; N 1.61 0.10 -2.47; Ta 2.45 -1.32 -1.02; N -2.49 -0.63 2.07; Ta -0.73 3.38 0.13; N -2.46 2.21 1.12; Ta 1.92 -1.84 2.26"}, "moving_most_across_the_top": "the guest", "at_the_end": {"neighbours": {"C": {"count": 2, "shortest_Å": 1.63, "mean_Å": 1.64}, "Ta": {"count": 5, "shortest_Å": 2.31, "mean_Å": 2.62}}, "charge_e": 0.63, "volume_Å³": 7.5, "moment_μB": 0.0}, "jump_Å": 2.86, "neighbours_left_behind": 5, "other_atoms_that_moved_over_1_Å": ["N 1.6"], "band": [[0.0, 0.0], [0.1, 0.3], [0.7, 0.97], [1.3, 0.58], [1.5, 0.44], [1.6, 0.5], [1.9, 0.52], [2.3, 0.56], [2.7, 0.65], [2.9, 0.64]], "band's_warnings": ["neb_end_point"], "other_bands'_tops_eV": ["1.38", "1.29 (unfinished)", "1.84 (unfinished)", "1.95 (unfinished)"], "proposed_paths_that_gave_no_band": 1, "moved_with_spin": false, "rise_in_the_cell's_pressure_from_start_to_top_GPa": 0.8}}, {"cell": 1, "solution_energy_eV": {"PBEsol": -0.39, "RPBE": 0.23}, "barrier_eV": {"r²SCAN": 1.22, "PBEsol": 1.32, "RPBE": 1.08}, "top_over_the_element_eV": {"r²SCAN": 1.36, "PBEsol": 0.92, "RPBE": 1.31}, "end_over_start_eV": {"r²SCAN": 0.94, "PBEsol": 0.94, "RPBE": 0.88}, "log10_of_the_hop's_rate_per_s": {"100 °C": {"r²SCAN": -3.6, "PBEsol": -4.9, "RPBE": -1.7, "spread": 3.2}, "400 °C": {"r²SCAN": 4.0, "PBEsol": 3.3, "RPBE": 5.0, "spread": 1.7}}, "in_r²SCAN": {"start's_distance_from_the_void_Å": 1.3, "at_the_start": {"neighbours": {"C": {"count": 1, "shortest_Å": 1.6, "mean_Å": 1.6}, "N": {"count": 1, "shortest_Å": 1.48, "mean_Å": 1.48}, "Ta": {"count": 6, "shortest_Å": 2.29, "mean_Å": 2.63}}, "charge_e": 0.86, "volume_Å³": 6.2, "moment_μB": 0.0, "atoms_near": "N -1.42 0.33 0.27; C 0.80 -1.16 0.76; Ta 1.92 0.69 1.04; Ta -0.77 -0.38 2.24; Ta 0.67 1.57 -1.72; N -0.74 0.25 -2.57; Ta -0.77 2.46 0.98; Ta -0.32 -2.89 0.26; C 0.51 1.40 2.56; Ta 2.00 -1.91 -1.09; Ta -2.34 1.18 -1.51; N 2.24 1.99 -0.53; N -1.64 -2.48 -1.18; C -0.80 2.97 -1.09; N -2.07 -1.99 1.70; Ta -3.21 -1.14 0.02; N 3.40 -0.43 -0.10"}, "host_atoms_displaced_over_1_Å_at_the_start": {"N": 1, "Ta": 1}, "rise_in_the_cell's_pressure_on_insertion_GPa": -0.67, "estimated_change_at_a_relaxed_volume_eV": {"solution_energy": -0.01, "barrier": 0.0}, "at_the_top": {"neighbours": {"N": {"count": 1, "shortest_Å": 1.35, "mean_Å": 1.35}, "Ta": {"count": 4, "shortest_Å": 2.26, "mean_Å": 2.35}}, "charge_e": 0.27, "volume_Å³": 8.2, "moment_μB": 0.0, "atoms_near": "N -1.05 -0.82 0.26; Ta 1.07 0.96 -1.74; Ta 0.84 1.92 1.00; Ta 0.11 -1.02 2.16; Ta -1.92 0.18 -1.50; N -0.24 -0.39 -2.71; N -2.32 1.48 0.31; C 1.70 -2.03 0.87; N 2.64 1.20 -0.32; C 0.38 2.78 -0.95; Ta 2.80 -0.26 1.20; C 1.46 0.66 2.66; Ta -2.52 -2.26 0.19; Ta 0.36 -3.50 0.39; N -0.98 -3.22 -1.11; N -1.15 -2.82 1.88"}, "moving_most_across_the_top": "the guest", "at_the_end": {"neighbours": {"N": {"count": 2, "shortest_Å": 1.44, "mean_Å": 1.51}, "Ta": {"count": 6, "shortest_Å": 2.32, "mean_Å": 2.6}}, "charge_e": 0.71, "volume_Å³": 6.6, "moment_μB": 0.0}, "jump_Å": 2.16, "neighbours_left_behind": 4, "other_atoms_that_moved_over_1_Å": [], "band": [[0.0, 0.0], [0.4, 0.57], [0.7, 0.67], [0.8, 1.32], [1.1], [1.4, 1.09], [1.4, 1.01], [2.2, 0.99]], "other_bands'_tops_eV": ["1.39", "1.75 (unfinished)", "1.94 (unfinished)", "2.58 (unfinished)", "2.12 (unfinished)"], "moved_with_spin": false, "rise_in_the_cell's_pressure_from_start_to_top_GPa": 0.97}}, {"cell": 2, "solution_energy_eV": {"r²SCAN": -0.27, "PBEsol": -0.41, "RPBE": -0.21}, "barrier_eV": {"r²SCAN": 0.81, "PBEsol": 0.95, "RPBE": 0.68}, "top_over_the_element_eV": {"r²SCAN": 0.54, "PBEsol": 0.54, "RPBE": 0.48}, "end_over_start_eV": {"r²SCAN": 0.66, "PBEsol": 0.99, "RPBE": 0.54}, "log10_of_the_hop's_rate_per_s": {"100 °C": {"r²SCAN": 1.9, "PBEsol": 0.1, "RPBE": 3.6, "spread": 3.5}, "400 °C": {"r²SCAN": 7.1, "PBEsol": 6.0, "RPBE": 8.0, "spread": 2.0}}, "in_r²SCAN": {"start's_distance_from_the_void_Å": 1.6, "at_the_start": {"neighbours": {"C": {"count": 2, "shortest_Å": 1.54, "mean_Å": 1.56}, "Ta": {"count": 6, "shortest_Å": 2.26, "mean_Å": 2.51}}, "charge_e": 0.69, "volume_Å³": 6.5, "moment_μB": 0.0, "atoms_near": "C 1.14 -0.24 1.01; C 0.40 0.89 -1.23; Ta -0.94 -0.79 -1.89; Ta 0.18 -2.21 0.93; Ta 2.12 -0.78 -0.88; Ta 1.50 1.90 0.45; Ta -2.41 -0.51 1.02; N -1.54 1.17 1.95; Ta 0.10 0.12 2.87; N -0.52 -2.76 -1.11; N -2.86 -1.03 -1.01; N -1.88 -2.65 1.14; Ta -1.06 2.27 -2.41; C 1.62 1.60 2.69; C -2.48 2.47 -0.80"}, "host_atoms_displaced_over_1_Å_at_the_start": {}, "rise_in_the_cell's_pressure_on_insertion_GPa": 0.55, "estimated_change_at_a_relaxed_volume_eV": {"solution_energy": 0.01, "barrier": 0.0}, "at_the_top": {"neighbours": {"C": {"count": 2, "shortest_Å": 1.5, "mean_Å": 1.72}, "Ta": {"count": 5, "shortest_Å": 2.23, "mean_Å": 2.38}}, "charge_e": 0.1, "volume_Å³": 7.9, "moment_μB": 0.0, "atoms_near": "C -0.90 1.20 -0.09; C 0.17 -0.46 1.88; Ta 1.93 -1.00 0.49; Ta -2.07 -0.61 -0.66; Ta 0.56 1.63 1.58; Ta 0.78 1.83 -1.44; Ta 0.65 -0.98 -2.35; N 1.15 -2.37 -0.88; N -1.65 -2.63 0.20; C -1.42 -1.27 -2.54; Ta -1.03 -2.22 2.27; Ta -2.22 2.39 -1.17; N 1.72 0.81 -2.94; N 3.47 -0.14 -0.71"}, "moving_most_across_the_top": "the guest", "at_the_end": {"neighbours": {"C": {"count": 1, "shortest_Å": 1.51, "mean_Å": 1.51}, "Ta": {"count": 5, "shortest_Å": 2.23, "mean_Å": 2.29}}, "charge_e": -0.25, "volume_Å³": 8.7, "moment_μB": 0.0}, "jump_Å": 2.16, "neighbours_left_behind": 4, "other_atoms_that_moved_over_1_Å": [], "band": [[0.0, 0.0], [0.2, 0.34], [0.8, 0.74], [1.1, 0.78], [1.1, 0.61], [1.7, 0.87], [2.2, 0.63]], "other_bands'_tops_eV": ["1.68", "1.68 (unfinished)", "1.69 (unfinished)", "1.86 (unfinished)"], "moved_with_spin": false, "rise_in_the_cell's_pressure_from_start_to_top_GPa": 0.86}}, {"cell": 2, "solution_energy_eV": {"r²SCAN": 0.13, "PBEsol": 0.11, "RPBE": 0.2}, "barrier_eV": {"r²SCAN": 1.61, "PBEsol": 1.52, "RPBE": 1.38}, "top_over_the_element_eV": {"r²SCAN": 1.75, "PBEsol": 1.63, "RPBE": 1.57}, "end_over_start_eV": {"r²SCAN": 1.13, "PBEsol": 1.08, "RPBE": 0.84}, "log10_of_the_hop's_rate_per_s": {"100 °C": {"r²SCAN": -8.9, "PBEsol": -7.6, "RPBE": -5.7, "spread": 3.2}, "400 °C": {"r²SCAN": 1.1, "PBEsol": 1.8, "RPBE": 2.8, "spread": 1.7}}, "in_r²SCAN": {"start's_distance_from_the_void_Å": 1.0, "at_the_start": {"neighbours": {"C": {"count": 1, "shortest_Å": 1.63, "mean_Å": 1.63}, "Ta": {"count": 5, "shortest_Å": 2.28, "mean_Å": 2.39}}, "charge_e": -0.45, "volume_Å³": 10.8, "moment_μB": 0.0, "atoms_near": "C -1.31 -0.40 -0.87; Ta -1.43 1.74 -0.37; Ta 2.12 -0.94 -0.04; Ta 0.42 -0.48 -2.23; Ta -1.84 -1.13 1.13; Ta 1.43 2.06 -0.54; N 0.98 -2.40 -1.15; C 0.04 1.96 -2.05; C -1.57 -1.36 -1.95; C 0.07 2.95 1.00; N -0.13 0.27 3.12; N 2.43 -0.12 1.99; Ta 1.25 1.71 2.50; N -0.49 -2.32 2.44; Ta 0.29 -3.33 0.62; C 2.61 -0.31 -2.22"}, "host_atoms_displaced_over_1_Å_at_the_start": {}, "rise_in_the_cell's_pressure_on_insertion_GPa": 0.57, "estimated_change_at_a_relaxed_volume_eV": {"solution_energy": 0.02, "barrier": 0.0}, "at_the_top": {"neighbours": {"C": {"count": 1, "shortest_Å": 1.92, "mean_Å": 1.92}, "N": {"count": 1, "shortest_Å": 1.42, "mean_Å": 1.42}, "Ta": {"count": 4, "shortest_Å": 2.25, "mean_Å": 2.43}}, "charge_e": 0.54, "volume_Å³": 7.6, "moment_μB": 0.0, "atoms_near": "N 0.50 -0.40 1.27; C -0.44 1.86 -0.19; Ta -0.45 0.64 -2.11; C 1.00 1.93 -0.69; Ta -1.38 0.66 1.79; Ta -1.05 -2.18 -0.71; Ta 2.27 0.90 0.89; N -2.04 -1.32 1.18; C -0.61 -1.38 -2.67; N 0.43 -3.18 0.61; Ta -3.27 -0.32 -0.32; N 3.13 -1.02 0.24; Ta -0.62 -2.39 2.24; C -2.99 1.51 0.67; N -2.65 0.59 -2.08; C 1.30 2.01 2.45; C -1.17 3.29 -0.13; Ta 0.97 -0.17 3.37; Ta 0.56 3.35 1.00; Ta 2.47 1.18 -2.30"}, "moving_most_across_the_top": "the guest", "at_the_end": {"neighbours": {"C": {"count": 1, "shortest_Å": 1.62, "mean_Å": 1.62}, "N": {"count": 1, "shortest_Å": 1.45, "mean_Å": 1.45}, "Ta": {"count": 5, "shortest_Å": 2.36, "mean_Å": 2.63}}, "charge_e": 0.86, "volume_Å³": 6.7, "moment_μB": 0.0}, "jump_Å": 2.64, "neighbours_left_behind": 4, "other_atoms_that_moved_over_1_Å": ["Ta 1.0"], "band": [[0.0, 0.0], [0.2, 0.26], [0.8, 0.89], [1.4, 0.7], [1.7, 1.07], [2.2, 1.5], [2.6, 0.97]], "other_bands'_tops_eV": ["1.50", "2.03 (unfinished)", "2.03 (unfinished)", "2.05 (unfinished)"], "moved_with_spin": false, "rise_in_the_cell's_pressure_from_start_to_top_GPa": 0.92}}, {"cell": 3, "solution_energy_eV": {"r²SCAN": -0.33, "PBEsol": -0.69, "RPBE": -0.33}, "barrier_eV": {"r²SCAN": 1.0, "PBEsol": 0.77, "RPBE": 0.84}, "top_over_the_element_eV": {"r²SCAN": 0.67, "PBEsol": 0.08, "RPBE": 0.5}, "end_over_start_eV": {"r²SCAN": 0.63, "PBEsol": 0.55, "RPBE": 0.4}, "log10_of_the_hop's_rate_per_s": {"100 °C": {"r²SCAN": -0.6, "PBEsol": 2.4, "RPBE": 1.6, "spread": 3.0}, "400 °C": {"r²SCAN": 5.6, "PBEsol": 7.4, "RPBE": 6.9, "spread": 1.8}}, "in_r²SCAN": {"start's_distance_from_the_void_Å": 1.4, "at_the_start": {"neighbours": {"C": {"count": 1, "shortest_Å": 1.52, "mean_Å": 1.52}, "Ta": {"count": 4, "shortest_Å": 2.19, "mean_Å": 2.37}}, "charge_e": -0.03, "volume_Å³": 10.0, "moment_μB": 0.0, "atoms_near": "C 0.94 -1.15 0.34; Ta -0.98 1.88 0.54; Ta 0.84 0.06 2.13; N -0.85 -1.41 -1.59; Ta -1.21 0.55 -2.11; Ta 1.21 -1.22 -1.82; C -0.51 2.47 -1.46; Ta -2.34 -1.93 -0.38; N 3.04 0.23 -0.99; C 1.01 0.52 -3.04; Ta 0.64 -3.17 0.96; Ta 3.05 -1.41 0.40; C 0.24 2.25 2.54; Ta 1.97 2.61 1.38; C -0.71 -0.17 3.52"}, "host_atoms_displaced_over_1_Å_at_the_start": {"Ta": 1}, "rise_in_the_cell's_pressure_on_insertion_GPa": 0.41, "estimated_change_at_a_relaxed_volume_eV": {"solution_energy": 0.0, "barrier": 0.0}, "at_the_top": {"neighbours": {"C": {"count": 1, "shortest_Å": 1.53, "mean_Å": 1.53}, "Ta": {"count": 6, "shortest_Å": 2.29, "mean_Å": 2.6}}, "charge_e": 0.19, "volume_Å³": 9.2, "moment_μB": 0.0, "atoms_near": "C -0.28 -1.49 0.24; N 1.87 -0.33 -1.06; Ta -0.47 -0.60 2.16; Ta 0.64 1.93 1.27; Ta -0.06 -1.73 -1.90; Ta 1.82 -1.96 0.37; Ta -2.32 1.34 0.50; Ta 1.51 1.45 -2.06; C -1.83 1.89 -1.49; C -0.28 0.02 -3.10; N -2.07 -1.81 -1.54; C -1.06 1.66 2.49; N 2.22 2.47 -0.39; Ta 3.31 0.65 0.21; Ta -2.55 0.01 -2.30"}, "moving_most_across_the_top": "the guest", "at_the_end": {"neighbours": {"C": {"count": 1, "shortest_Å": 1.68, "mean_Å": 1.68}, "N": {"count": 1, "shortest_Å": 1.55, "mean_Å": 1.55}, "Ta": {"count": 7, "shortest_Å": 2.38, "mean_Å": 2.64}}, "charge_e": 0.48, "volume_Å³": 7.7, "moment_μB": 0.0}, "jump_Å": 2.28, "neighbours_left_behind": 2, "other_atoms_that_moved_over_1_Å": ["N 1.3", "C 1.2"], "band": [[0.0, 0.0], [0.7, 0.41], [1.4, 0.99], [1.9, 0.36], [1.9, 0.52], [1.9, 0.82], [1.9, 0.71], [2.0, 0.83], [2.3, 0.59]], "band's_warnings": ["neb_end_point"], "other_bands'_tops_eV": ["1.43 (unfinished)", "1.45 (unfinished)", "2.32 (unfinished)"], "moved_with_spin": false, "rise_in_the_cell's_pressure_from_start_to_top_GPa": -0.35}}, {"cell": 3, "solution_energy_eV": {"r²SCAN": 0.31, "PBEsol": 0.06, "RPBE": 0.31}, "barrier_eV": {"r²SCAN": 0.77, "PBEsol": 0.62, "RPBE": 0.71}, "top_over_the_element_eV": {"r²SCAN": 1.08, "PBEsol": 0.69, "RPBE": 1.02}, "end_over_start_eV": {"r²SCAN": 0.66, "PBEsol": 0.52, "RPBE": 0.64}, "log10_of_the_hop's_rate_per_s": {"100 °C": {"r²SCAN": 2.5, "PBEsol": 4.5, "RPBE": 3.3, "spread": 2.0}, "400 °C": {"r²SCAN": 7.4, "PBEsol": 8.5, "RPBE": 7.8, "spread": 1.1}}, "in_r²SCAN": {"start's_distance_from_the_void_Å": 0.8, "at_the_start": {"neighbours": {"C": {"count": 1, "shortest_Å": 1.61, "mean_Å": 1.61}, "Ta": {"count": 5, "shortest_Å": 2.17, "mean_Å": 2.37}}, "charge_e": -0.38, "volume_Å³": 9.8, "moment_μB": 0.0, "atoms_near": "C 1.11 0.75 -0.88; Ta -1.02 1.59 -1.07; Ta 2.03 -0.93 0.24; Ta 0.86 1.85 1.12; Ta -0.65 -1.42 -1.90; Ta 0.20 -0.53 2.59; N 0.69 -2.32 1.31; N -1.71 -1.04 1.90; N 1.31 -1.98 -1.56; N -2.64 1.09 0.20; N -1.51 0.33 -2.49; N -0.74 1.51 2.64; C -2.47 -2.02 -1.09; Ta -1.66 -2.84 0.90; Ta 1.78 2.41 -1.85; Ta 2.29 -0.44 -2.66"}, "host_atoms_displaced_over_1_Å_at_the_start": {}, "rise_in_the_cell's_pressure_on_insertion_GPa": 0.29, "estimated_change_at_a_relaxed_volume_eV": {"solution_energy": 0.0, "barrier": 0.0}, "at_the_top": {"neighbours": {"N": {"count": 1, "shortest_Å": 1.92, "mean_Å": 1.92}, "Ta": {"count": 5, "shortest_Å": 2.3, "mean_Å": 2.42}}, "charge_e": -0.57, "volume_Å³": 9.9, "moment_μB": 0.0, "atoms_near": "N -1.18 -0.73 1.33; C 1.57 0.93 -1.22; Ta -0.65 1.75 -1.34; Ta 2.31 -0.74 -0.06; Ta 1.19 1.98 0.79; Ta 0.61 -0.34 2.35; Ta -0.29 -1.22 -2.14; N 1.09 -2.17 0.98; N -2.34 1.29 -0.14; N -0.36 1.70 2.35; Ta -1.30 -2.64 0.56; N -1.14 0.51 -2.79; N 1.66 -1.82 -1.85; C -2.14 -1.83 -1.45; Ta -2.94 0.23 1.48; Ta -3.05 0.28 -1.75"}, "moving_most_across_the_top": "the guest", "at_the_end": {"neighbours": {"C": {"count": 1, "shortest_Å": 1.68, "mean_Å": 1.68}, "N": {"count": 2, "shortest_Å": 1.47, "mean_Å": 1.48}, "Ta": {"count": 5, "shortest_Å": 2.39, "mean_Å": 2.64}}, "charge_e": 1.86, "volume_Å³": 3.3, "moment_μB": 0.0}, "jump_Å": 2.17, "neighbours_left_behind": 5, "other_atoms_that_moved_over_1_Å": [], "band": [[0.0, 0.0], [0.5, 0.73], [0.9, 0.49], [1.2, 0.57], [1.4, 0.36], [1.5, 0.41], [2.0, 0.62], [2.2, 0.65]], "band's_warnings": ["neb_end_point"], "other_bands'_tops_eV": ["1.32 (unfinished)", "1.49 (unfinished)", "1.49 (unfinished)", "1.68 (unfinished)", "1.84 (unfinished)"], "moved_with_spin": false, "rise_in_the_cell's_pressure_from_start_to_top_GPa": -0.47}}], "run_times": ["a search for paths on the learned potential PET-MAD-S 1.6 (113 atoms): 2,876 s on 16 vCPUs (AMD EPYC).", "r²SCAN relaxations and elastic bands in our DFT code, for a guest in a void, 14 runs (113 atoms): 35 to 112 s each on one H100.", "searches for saddles and their ends with a learned potential, and not DFT, 6 runs (113 atoms): 75 to 217 s each on one shared H100.", "a search for paths on the learned potential PET-MAD-S 1.6, 2 runs (113 atoms): 1,965 to 2,942 s each on 4 vCPUs (AMD EPYC).", "searches for lower electronic states, and single points in r²SCAN, PBEsol and RPBE, in our DFT code, 7 runs (112 to 113 atoms): 44 to 119 s each on one H100.", "r²SCAN relaxation of an element's crystal in our DFT code (12 atoms): 8 s on 8 vCPUs (AMD EPYC).", "PBEsol relaxation of an element's crystal in our DFT code (12 atoms): 7 s on 8 vCPUs (AMD EPYC).", "RPBE relaxation of an element's crystal in our DFT code (12 atoms): 7 s on 8 vCPUs (AMD EPYC).", "searches for lower electronic states, and single points in r²SCAN, PBEsol and RPBE, in our DFT code, 2 runs (112 atoms): 37 to 47 s each on one H200."]}